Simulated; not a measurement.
{"formula": "MnPdTiSe4", "space_group": "Cm", "property": "lattice thermal conductivity", "of": {"temperature_K": 300}, "method": {"name": "the phonons' Boltzmann equation with three-phonon, four-phonon and isotope scattering but none by electrons or spins, and wave-like tunnelling between branches, on forces from r²SCAN", "program": "The DFT code, phono3py 4.13 and FourPhonon 1.3, with our own scripts for the force constants", "known_error": "In our test on six metals, against the lattice's part in published calculations that have the electrons' scattering, three came within 15% and three were about 2 to 4 times too high, and four carbides and nitrides that we checked for their high values were 4 to 9 times too high."}, "notes": ["The crystal is taken as perfectly ordered, and any mixing of its elements on one kind of site, as in a solid solution, would usually lower the conductivity, and greatly if their masses differ widely.", "The conductivity is a mean over directions, for the perfect lattice as it is at 0 K, whether or not that survives to this temperature.", "The force constants were fitted to the forces in 206 randomly displaced supercells, without the long-range forces of Born charges, which need a gap.", "The forces are those of the ferrimagnetic state that was calculated, at 0 K. Heat that the spins carry is left out, and so is their scattering of phonons. That scattering would lower the lattice's part, above all where the spins are disordered.", "In r²SCAN the crystal has no gap, or one of under 0.1 eV. Heat that electrons carry, which is most of a good metal's, is left out, and so is their scattering of phonons. In our test, InAs, InSb and black phosphorus, whose calculated gaps are under 0.1 eV, came within 13% of their measured conductivities. Cu, TiC and θ-TaN came within 15% of the lattice's part in published calculations that have that scattering, but W was 4 times as high. Al was about 2 to 3.5 times as high as published even without it. TiN, HfN, TaC and NbC, which were checked for their high values, were 4 to 9 times as high as published lattice parts.", "The strongest bonds set the cubic forces' share, which says little of a loosely held atom.", "The carriers' medians are weighted by the heat that each mode carries, and that of the free path needn't be the product of the other two. These medians follow whichever modes still carry the heat, so more scattering can raise them.", "Branches are counted from the lowest at each wavevector.", "The phonons' mesh has 1,530 wavevectors, and a listed mode's share of the heat is that of all its equivalent wavevectors together. The modes nearest Γ also stand for the longer waves that the mesh misses, so their shares, and those of the lowest frequencies, depend on the mesh.", "Tunnelling between branches is in the conductivity, and is left out of the shares of the heat and of the medians.", "An element's sites are numbered in the order in which the structure lists them.", "The heat capacity and the diffusivity too are the vibrations' alone.", "The supercells' electrons are smeared by 0.2 eV, which weakens any anomaly that comes from the Fermi surface.", "Wavevectors q are in the reciprocal axes of the conventional cell.", "The remaining notes are on the crystal's structure and ground state.", "Without a U, r²SCAN can turn an insulating sulfide or selenide with moments into a metal, as r²SCAN did GaV₄S₈ in our tests, though most such metals had no gap in HSE06 either.", "r²SCAN can give a metal moments that are too large, or that the real one lacks, and can choose the wrong order."], "caution": "Some of these results are doubtful; see the notes after them.", "values": {"conductivity_W_per_m_K": 1.1, "conductivity_by_axis_W_per_m_K": {"a": 0.88, "b": 1.4, "c": 0.78}, "principal_conductivities_W_per_m_K": [0.75, 1.0, 1.4], "isotopically_pure_conductivity_W_per_m_K": 1.1, "conductivity_in_100_nm_grains_W_per_m_K": 0.92, "conductivity_by_axis_within_one_100_nm_grain_W_per_m_K": {"a": 0.76, "b": 1.3, "c": 0.66}, "frequency_below_which_heat_is_carried_in_100_nm_grains_cm-1": {"50%": 48, "90%": 139}, "percent_of_heat_by_the_lowest_three_branches_in_100_nm_grains": 69, "lattice_thermal_diffusivity_mm2_per_s": 0.54, "isochoric_heat_capacity_MJ_per_m3_K": 1.96, "heat_carriers": {"median_free_path_nm": 6.9, "median_speed_km_per_s": 1.8, "median_lifetime_ps": 3.4, "percent_of_heat_capacity_that_carries_half_the_heat": 1.3}, "frequency_below_which_heat_is_carried_cm-1": {"50%": 43, "90%": 125}, "percent_of_heat_by_frequency_cm-1": {"0 to 20": 12, "20 to 40": 34, "40 to 60": 22, "60 to 80": 10, "80 to 100": 8, "100 to 120": 4, "120 to 140": 2, "140 to 160": 2, "160 to 180": 1, "over 180": 5}, "percent_of_heat_by_branch": {"1": 16, "2": 29, "3": 29, "4": 4, "5": 4, "6": 4, "7 to 21": 15}, "modes_that_carry_the_most_heat": [{"branch": 3, "at": "q = (1/5, 0, 0)", "equivalent_wavevectors": 2, "frequency_cm-1": 21, "speed_km_per_s": 3.7, "lifetime_ps": 35, "percent_of_heat": 3.7}, {"branch": 3, "at": "q = (0, 0, 1/9)", "equivalent_wavevectors": 2, "frequency_cm-1": 27, "speed_km_per_s": 4.0, "lifetime_ps": 25, "percent_of_heat": 3.5}, {"branch": 3, "at": "q = (0, 1/17, 0)", "equivalent_wavevectors": 2, "frequency_cm-1": 22, "speed_km_per_s": 4.0, "lifetime_ps": 22, "percent_of_heat": 2.9}, {"branch": 2, "at": "q = (1/5, 1/17, 0)", "equivalent_wavevectors": 4, "frequency_cm-1": 17, "speed_km_per_s": 2.2, "lifetime_ps": 33, "percent_of_heat": 2.2}, {"branch": 2, "at": "q = (0, 1/17, 1/9)", "equivalent_wavevectors": 4, "frequency_cm-1": 20, "speed_km_per_s": 2.3, "lifetime_ps": 22, "percent_of_heat": 1.6}, {"branch": 3, "at": "q = (1/5, 1/17, −1/9)", "equivalent_wavevectors": 4, "frequency_cm-1": 32, "speed_km_per_s": 3.6, "lifetime_ps": 7.6, "percent_of_heat": 1.4}, {"branch": 3, "at": "q = (1/5, 1/17, 0)", "equivalent_wavevectors": 4, "frequency_cm-1": 27, "speed_km_per_s": 3.5, "lifetime_ps": 8.3, "percent_of_heat": 1.4}, {"branch": 3, "at": "q = (0, 1/17, 1/9)", "equivalent_wavevectors": 4, "frequency_cm-1": 32, "speed_km_per_s": 3.7, "lifetime_ps": 7.2, "percent_of_heat": 1.4}], "heat_capacity_weighted_anharmonic_linewidth_percent_of_frequency": 4.6, "cubic_forces_at_classical_thermal_displacements_percent_of_harmonic": 22, "four_phonon_percent_of_heat_carrying_phonons_scattering": 9, "tunnelling_percent_of_conductivity": 18}, "structure": {"cell": {"a": 13.586, "b": 3.652, "c": 6.368, "beta": 116.58}, "sites": [["Mn", "2a", 0, 0, 0], ["Pd", "2a", 0.249, 0, 0.2982], ["Ti", "2a", 0.7408, 0, 0.6876], ["Se", "2a", 0.1069, 0, 0.4636], ["Se", "2a", 0.3529, 0, 0.0149], ["Se", "2a", 0.628, 0, 0.9711], ["Se", "2a", 0.882, 0, 0.5544]], "relaxed_in": "r²SCAN", "starting_structure": "a calculated one from the Open Quantum Materials Database"}, "ground_state": {"method": "r²SCAN", "program": "dft", "energy_above_hull_meV_per_atom": 88, "magnetic_order": "ferrimagnetic"}, "notes_on_the_results": {"notes": ["The direction of the lowest principal value lies 19° from c.", "The conductivity would be 9% higher without four-phonon scattering, and 2% lower in the relaxation-time approximation.", "Our own correction for the longest sound waves, which phono3py's mesh samples poorly, gives 9% of the conductivity.", "The grains' walls are taken to scatter every phonon. The conductivity in grains includes 0.19 W/(m K) of tunnelling, which was calculated again with the walls' scattering added to the modes' widths. The values by axis within one grain include tunnelling.", "Tunnelling isn't calculated again for the mean values without four-phonon scattering and with one isotope of each element, but is held at 0.19 W/(m K).", "By the fitted force constants, the lowest optical mode at Γ is 68 cm⁻¹, moving the atoms mostly along b, with 50% of its kinetic energy on Se (26% on Se4 and 14% on Se1) and 37% on Pd; and the lowest mode of the waves that double the cell, at the zone-boundary point q = (1, 0, 0), is 35 cm⁻¹, moving the atoms mostly along b, with 52% of its kinetic energy on Se (24% on Se4 and 12% on Se1) and 37% on Pd. Under 40 cm⁻¹ the fit can be off by tens of cm⁻¹, and can hide a weak instability. A mode can be low because its atoms are heavy, so these shares needn't show which atom is held most loosely.", "At 300 K its phonons are strongly damped. Heat then also shifts their frequencies, which is left out, and can change the value by a third or more.", "A separate calculation of its harmonic spectrum, by frozen waves, found no imaginary mode at its own wavevectors."]}, "run_times": {"this_property": ["Drawing of randomly displaced supercells: 2 s on 4 vCPUs (AMD EPYC).", "r²SCAN single point, 210 runs (spin-polarised): from 20 s (21 atoms, 36 k-points) to 2.0 min (35 atoms, 60 k-points) on 16 vCPUs, summing to 3.0 h.", "phono3py and FourPhonon, phonon Boltzmann transport with three-phonon scattering and randomly sampled four-phonon processes, after a fit of force constants to given forces (7 atoms, 1,530 three-phonon q-points): 5.8 min on 16 vCPUs (AMD EPYC).", "Together these used 49 vCPU-hours."]}}